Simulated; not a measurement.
{"formula": "BaAl2Ge2", "space_group": "I4/mmm", "property": "optical response and colour of a metal", "method": {"name": "r²SCAN", "program": "dft", "known_error": "In our tests on 21 metals, its reflectance near 633 nm missed the measured one by 4 percentage points in the median, but by 19 to 28 in copper, TiN and AuAl₂, and in an earlier test by 38 in VN."}, "notes": ["The spectrum is that of independent particles, without local fields or spin–orbit coupling. The free electrons' damping isn't calculated, but taken as 0.1 eV. The transitions between bands are smeared by 0.1 eV, and their lifetimes, which would smooth peaks and dips, are left out.", "A reflectance is a flat surface's at normal incidence, and the colour is that of its mirror reflection in daylight. They and ε are means over polarisations. The film is free-standing and has that mean ε, and the sunlight is AM1.5G. The sphere is far smaller than the wavelength, and a value for a range is a mean over photon energy.", "The lowest plasmon is taken as the first energy at which ε₁ rises through zero with an ε₂ under 2, or under 5 if that zero is sharp. The strongest peak of energy loss can lie far higher. Over 8 eV ε₁ often grazes zero, so the plasmon can be many eV wide, and another zero could have counted. Its energy hasn't been tested against measurement.", "The remaining notes are on the crystal's structure and ground state.", "A real form can lie above another if it is made at high pressure or temperature. DFT can also misrank two forms, as r²SCAN puts rutile above anatase, and hcp Co above bcc."], "values": {"unscreened_plasma_energy_of_free_electrons_eV": 2.09, "least_unscreened_plasma_energy_over_polarisations_eV": 1.86, "polarisation_of_plasmon_and_onset": "across c", "lowest_plasmon_eV": 12.19, "interband_onset_eV": null, "reflectance_percent": {"450 nm": 51, "550 nm": 47, "633 nm": 42, "650 nm": 41}, "permittivity_at_633_nm": {"ε1": 20, "ε2": 7.2}, "interband_ε2": {"0.5 eV": 12, "0.75 eV": 5.9, "1 eV": 5.2, "1.25 eV": 5.6, "1.5 eV": 5.3, "2 eV": 7.5, "3 eV": 30, "5 eV": 8.8}, "colour_CIELAB": {"L*": 74, "a*": -2, "b*": -5, "C*": 5}, "sunlight_absorbed_by_an_opaque_piece_percent": 58, "daylight_through_a_10_nm_film_percent": 26, "width_of_hyperbolic_range_eV": 0.0, "absorption_of_a_small_sphere_in_water_um2_per_um3": {"400 to 700 nm": 4.9, "700 to 1350 nm": 2.4}, "mean_interband_ε2_from_800_to_2500_nm": 6.1}, "structure": {"cell": {"a": 4.146, "c": 13.839}, "sites": [["Ba", "2a", 0, 0, 0], ["Al", "4d", 0, 0.5, 0.25], ["Ge", "4e", 0, 0, 0.3615]], "relaxed_in": "r²SCAN", "starting_structure": "a measured one from the Crystallography Open Database"}, "ground_state": {"method": "r²SCAN", "program": "dft", "energy_above_hull_meV_per_atom": 11, "magnetic_order": "none"}, "notes_on_the_results": {"notes": ["The free electrons' plasma energy is 2.09 eV (2.2 across c and 1.9 along c). The plasmon is given for light polarised across c, where the crystal conducts best. That polarisation's ε₁ first rises through zero at 0.67 eV, but with an ε₂ of 9.5 that is too damped to count as a plasmon. The lowest zero that is sharp, or has little loss, is the plasmon at 12.19 eV.", "Up to 8 eV, the mean ε₂ of the transitions between bands has a local peak of 31 at 3.1 eV. For light polarised across c, the ε₂ of the transitions between bands is already over 1 at 0.3 eV, the lowest energy that is looked at, so no onset is given. A clear window, in which it stays under 1 just above the plasmon, is looked for only where the plasmon lies under 5 eV.", "At 633 nm, depending on the polarisation, it reflects 40% across c and 45% along c, a contrast of 4 points by the unrounded values.", "Between 0.5 and 5 eV, a small sphere of it in water absorbs with its most prominent peak at 0.68 eV, where its cross-section for each volume is 5.0 μm² per μm³ and ε is 0.41 + 9.2i for the polarisation that absorbs most. By 5 eV that cross-section has risen further, to 42. The sphere's plasmon needs ε₁ near −3.5 and a small ε₂.", "From 3.63 eV to 4.15 eV, ε₁ is negative for one polarisation and positive for another, and that is the widest of several such stretches. But to count as hyperbolic it has to be larger in size than ε₂ in both, and no such range is 0.05 eV wide. Within that stretch it comes nearest at 4.04 eV, where ε is −10 + 23i across c and 1.9 + 16i along c.", "The remaining notes are on the crystal's structure and ground state.", "The crystal lies 11 meV per atom above another structure of this formula, a measured one (COD 1532737) in space group Pnma."]}, "run_times": {"this_property": ["r²SCAN single point with independent-particle optics (5 atoms, 512 k-points, 39 empty bands): 3.4 min on 4 vCPUs (AMD EPYC)."]}}